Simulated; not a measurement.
{"material": "amorphous SiO₂/largely crystalline HfO₂ with an oxide layer of 50% B and 50% Sr", "family": "dipole layers between amorphous silica and largely crystalline hafnia", "design": {"dopant": "B", "codopant": "Sr", "share": 50}, "added_cations_1e14_per_cm2": {"B": 3.63, "Sr": 3.63}, "method": "Learned potentials made this structure. NEP89 quenched the two films, and PET-MAD relaxed them, and then, with every mass set to 25 u, melted the middle of the stack at 5000 K, held it at 3200 K for 4.5 ps, cooled it to 1400 K in 9 ps and then to 100 K, and relaxed it. r²SCAN at 500 eV (PAW, Γ point, dipole correction) then relaxed it for up to 12 steps, towards 0.12 eV/Å. Atoms tagged 0 stayed where the potentials put them, and those tagged 2 moved as one body. The undoped stacks' and crystalline oxides' values were calculated beforehand in the DFT code, with the same PAW files. A threshold shift is the vacuum step of a blank, which is the same stack with a layer of HfO₂, less this stack's.", "check_against_measurements": "This method missed its check: for six elements, differences between mean shifts were 0.32 V off, where 0.25 was allowed and predicting no change gives 0.44. That supports a large change's direction, and not its size. The other quantities are unchecked. No measured shift was compared for B. Measured with Sr alone, in other stacks: the most negative of five caps of unknown dose (Kirsch et al., Applied Physics Letters, 2008), whose shifts were 0.25 to 0.6 V in size (Sivasubramani et al., VLSI Symposium 2007).", "limits": "There is no silicon channel, gate metal or fixed charge, and the layer was put at the interface by hand. The potentials have no explicit long-range electrostatics. PET-MAD's energies favour large dipoles more than r²SCAN's do, so it probably exaggerates differences between layers. The slab's free faces can set its gap. The melt's height is fixed by an assumed volume for each oxide, which the added thickness mostly repeats.", "note": "This is one small glass. Its step scatters from glass to glass by 0.6 to 1.2 V, depending on the layer, so only the mean of many is a prediction. A state's shares are as the DFT code divides it among the atoms, and another division would give other shares.", "zero_of_the_shifts": "The blank only adds HfO₂ to HfO₂, which should shift nothing, yet its vacuum step lies 0.26 ± 0.05 V from that of the stack with no layer, for an unknown cause. So the zero of these shifts is unsure by about that much, and those from the blank were mostly more negative than the measured ones.", "threshold_shift_of_all_cells_V": {"mean": -0.779, "standard_error": 0.09, "cells": 127, "mean_from_the_stack_with_no_layer": -0.516}, "r2SCAN": {"vacuum_step_hafnia_less_silica_eV": 1.568, "slab_gap_eV": 2.472, "highest_filled_state_shares": {"O": 0.95, "Si": 0.0, "Hf": 0.05, "Sr": 0.0, "B": 0.0}, "lowest_empty_state_shares": {"O": 0.68, "Si": 0.21, "Hf": 0.04, "Sr": 0.05, "B": 0.01}, "threshold_shift_V": -3.393, "largest_force_left_eV_per_angstrom": 0.056, "dopants": {"B": {"effective_coordination_number": 2.92, "oxygen_bond_angstrom": 1.372, "share_of_its_oxygens_on_Si": 0.42, "share_of_its_oxygens_on_Hf": 0.58}, "Sr": {"effective_coordination_number": 4.91, "oxygen_bond_angstrom": 2.493, "share_of_its_oxygens_on_Si": 0.2, "share_of_its_oxygens_on_Hf": 0.8}}, "Si_O_Si_bridges": 43, "oxygens_on_one_Si": 10, "O_O_bonds": 0}, "structure_from_the_learned_potentials": {"cell_angstrom": [10.5, 10.5, 29.0], "elements": "O Si O O O O O O Si Si O O O Si O O O Si O O Si O O O Si Si O Si Si Si Si O O O O O O Si Si O Si O Si O O O O O Si Si O O O Si O O O Si O O Si O Si O O Si Si O O O O O Hf O O O Hf O O O O O O O O O Hf O Hf O O O O O O O Hf O O O O O Hf O Hf O O O Hf O Hf Hf Hf O O O Hf O Hf Hf O O O Hf Hf O Hf O Hf O O Hf O O O Hf O Hf Hf Hf O Hf O O Sr O Sr B O O O Sr O O O B O B B Sr O O", "tags": "110000110001111101010001101100011000100010010101110001001001010101101000212111222211222212122122111221111212222212121111211221222122111112122111111111111111111111", "positions_angstrom": [[7.411, 4.854, 11.664], [0.825, 1.068, 9.369], [7.84, 9.416, 5.796], [8.157, 5.403, 7.585], [1.144, 0.239, 6.043], [3.814, 4.537, 5.783], [6.147, 8.791, 10.476], [6.655, 0.797, 9.854], [5.002, 1.686, 6.318], [2.759, 5.348, 6.746], [5.724, 2.92, 5.572], [3.582, 2.044, 12.427], [4.13, 10.29, 9.642], [2.454, 1.704, 13.571], [6.003, 6.919, 12.292], [5.541, 9.34, 13.048], [7.448, 3.324, 9.094], [9.003, 4.651, 11.602], [1.737, 1.59, 8.165], [0.966, 1.728, 12.967], [8.158, 5.497, 5.958], [0.932, 2.723, 5.845], [3.029, 6.828, 6.164], [9.371, 4.841, 10.012], [9.468, 9.187, 11.866], [9.995, 9.21, 8.848], [9.826, 8.658, 10.355], [2.248, 4.375, 14.384], [6.322, 9.556, 6.362], [4.019, 7.942, 6.78], [8.679, 4.283, 8.636], [5.265, 5.654, 10.144], [10.367, 8.155, 12.798], [1.177, 5.092, 6.645], [6.14, 9.698, 7.98], [0.122, 8.522, 5.8], [9.34, 3.156, 12.186], [4.744, 5.787, 8.642], [5.435, 4.437, 6.027], [9.903, 0.354, 8.898], [5.926, 5.458, 11.629], [5.652, 0.36, 5.702], [0.051, 3.935, 6.422], [5.017, 4.417, 12.474], [9.838, 3.474, 7.817], [5.303, 2.77, 10.547], [8.956, 8.503, 7.836], [0.354, 2.172, 10.432], [10.278, 1.836, 11.912], [6.213, 2.258, 9.277], [4.578, 7.365, 8.217], [5.369, 8.294, 5.948], [9.338, 4.465, 5.469], [6.428, 8.466, 12.035], [8.583, 6.984, 5.558], [2.973, 9.179, 6.689], [1.796, 0.057, 10.217], [1.333, 9.26, 6.646], [5.412, 1.902, 7.863], [2.168, 4.605, 12.823], [9.041, 8.372, 6.214], [2.766, 0.214, 14.137], [1.845, 1.586, 6.545], [7.985, 8.747, 12.32], [5.596, 4.886, 7.589], [5.004, 2.798, 12.166], [5.744, 9.996, 9.493], [3.397, 1.702, 6.135], [9.624, 0.308, 11.967], [3.217, 5.222, 8.329], [0.969, 8.95, 8.203], [6.674, 5.241, 5.328], [6.434, 7.844, 23.245], [6.13, 2.442, 18.593], [10.39, 6.105, 23.619], [9.43, 6.204, 20.015], [7.086, 1.44, 17.168], [9.801, 4.982, 17.7], [2.332, 9.602, 23.666], [5.137, 9.593, 23.615], [2.65, 4.346, 21.842], [10.431, 4.357, 21.656], [3.574, 1.115, 17.753], [3.983, 2.687, 19.992], [2.332, 6.096, 23.66], [7.906, 0.847, 21.855], [6.432, 0.845, 23.242], [7.578, 9.598, 23.672], [10.336, 4.123, 19.478], [10.437, 0.848, 21.659], [3.013, 7.535, 13.835], [10.382, 2.609, 23.61], [2.656, 0.846, 21.851], [7.16, 4.783, 19.36], [5.187, 7.838, 21.657], [7.909, 7.851, 21.861], [3.594, 9.2, 13.174], [3.569, 4.955, 15.184], [6.346, 3.118, 15.363], [5.18, 4.343, 21.649], [2.326, 2.601, 23.661], [6.058, 2.074, 13.174], [4.768, 0.924, 19.22], [9.062, 9.607, 20.071], [0.089, 6.39, 16.3], [10.439, 7.862, 21.666], [1.689, 4.919, 19.41], [7.903, 4.352, 21.849], [3.77, 6.096, 22.132], [7.573, 2.598, 23.661], [9.021, 6.101, 22.145], [1.183, 4.35, 23.239], [3.234, 6.897, 15.903], [5.186, 0.84, 21.654], [1.74, 7.325, 19.151], [5.135, 6.089, 23.611], [4.785, 7.81, 19.313], [9.068, 2.629, 20.085], [10.416, 8.18, 19.531], [8.079, 6.186, 18.411], [5.131, 2.596, 23.608], [6.793, 0.862, 15.166], [0.718, 2.434, 18.756], [1.188, 7.851, 23.249], [1.183, 0.85, 23.244], [4.814, 4.713, 17.587], [3.772, 9.597, 22.138], [7.578, 6.094, 23.67], [9.016, 2.602, 22.136], [6.634, 7.608, 18.693], [10.388, 9.609, 23.63], [3.767, 2.597, 22.131], [1.428, 7.848, 15.928], [6.131, 10.425, 17.894], [4.07, 9.594, 19.934], [5.742, 5.033, 15.913], [5.229, 6.883, 15.352], [6.428, 4.346, 23.237], [9.98, 0.906, 19.357], [9.025, 9.602, 22.15], [2.657, 7.849, 21.854], [5.318, 4.226, 19.514], [0.818, 9.919, 18.999], [4.241, 6.017, 19.952], [6.66, 8.496, 16.376], [9.762, 5.889, 12.385], [1.791, 6.573, 11.79], [3.003, 9.929, 10.333], [9.461, 6.84, 14.615], [8.876, 0.973, 17.683], [9.569, 7.639, 17.717], [2.238, 9.787, 17.234], [0.963, 4.949, 15.165], [7.398, 5.871, 16.532], [3.039, 8.921, 11.287], [6.397, 2.0, 14.535], [4.033, 8.034, 17.413], [1.892, 6.055, 18.701], [9.782, 6.95, 13.347], [2.598, 3.296, 17.533], [2.457, 2.755, 14.793], [2.094, 5.84, 17.333]]}, "structure_after_r2SCAN": {"cell_angstrom": [10.5, 10.5, 29.0], "elements": "O Si O O O O O O Si Si O O O Si O O O Si O O Si O O O Si Si O Si Si Si Si O O O O O O Si Si O Si O Si O O O O O Si Si O O O Si O O O Si O O Si O Si O O Si Si O O O O O Hf O O O Hf O O O O O O O O O Hf O Hf O O O O O O O Hf O O O O O Hf O Hf O O O Hf O Hf Hf Hf O O O Hf O Hf Hf O O O Hf Hf O Hf O Hf O O Hf O O O Hf O Hf Hf Hf O Hf O O Sr O Sr B O O O Sr O O O B O B B Sr O O", "tags": "110000110001111101010001101100011000100010010101110001001001010101101000212111222211222212122122111221111212222212121111211221222122111112122111111111111111111111", "positions_angstrom": [[7.363, 4.874, 11.656], [0.798, 1.11, 9.371], [7.84, 9.416, 5.796], [8.157, 5.403, 7.585], [1.144, 0.239, 6.043], [3.814, 4.537, 5.783], [6.016, 8.838, 10.464], [6.6, 0.84, 9.867], [5.002, 1.686, 6.318], [2.759, 5.348, 6.746], [5.724, 2.92, 5.572], [3.427, 2.277, 12.348], [4.075, 10.386, 9.542], [2.357, 1.921, 13.548], [6.02, 7.002, 12.281], [5.528, 9.439, 13.062], [7.448, 3.324, 9.094], [8.965, 4.756, 11.588], [1.737, 1.59, 8.165], [0.898, 1.715, 12.901], [8.158, 5.497, 5.958], [0.932, 2.723, 5.845], [3.029, 6.828, 6.164], [9.329, 4.904, 9.987], [9.408, 9.311, 11.822], [9.995, 9.21, 8.848], [9.819, 8.687, 10.347], [1.996, 4.694, 14.181], [6.322, 9.556, 6.362], [4.019, 7.942, 6.78], [8.679, 4.283, 8.636], [5.333, 5.73, 10.102], [10.289, 8.304, 12.764], [1.177, 5.092, 6.645], [6.14, 9.698, 7.98], [0.122, 8.522, 5.8], [9.334, 3.27, 12.158], [4.744, 5.787, 8.642], [5.435, 4.437, 6.027], [9.903, 0.354, 8.898], [5.916, 5.555, 11.613], [5.652, 0.36, 5.702], [0.051, 3.935, 6.422], [4.902, 4.577, 12.392], [9.838, 3.474, 7.817], [5.21, 2.873, 10.462], [8.956, 8.503, 7.836], [0.311, 2.258, 10.372], [10.228, 1.936, 11.859], [6.18, 2.3, 9.283], [4.578, 7.365, 8.217], [5.369, 8.294, 5.948], [9.338, 4.465, 5.469], [6.363, 8.564, 12.024], [8.583, 6.984, 5.558], [2.973, 9.179, 6.689], [1.762, 0.114, 10.222], [1.333, 9.26, 6.646], [5.412, 1.902, 7.863], [1.935, 4.797, 12.598], [9.041, 8.372, 6.214], [2.809, 0.489, 14.167], [1.845, 1.586, 6.545], [7.918, 8.883, 12.206], [5.596, 4.886, 7.589], [4.865, 2.964, 12.076], [5.686, 10.05, 9.475], [3.397, 1.702, 6.135], [9.525, 0.429, 11.85], [3.217, 5.222, 8.329], [0.969, 8.95, 8.203], [6.674, 5.241, 5.328], [5.978, 8.375, 22.993], [5.72, 2.962, 18.396], [9.934, 6.636, 23.367], [8.988, 6.714, 19.748], [6.708, 1.906, 17.045], [9.46, 5.431, 17.475], [1.876, 10.133, 23.414], [4.681, 10.124, 23.363], [2.195, 4.877, 21.59], [9.976, 4.888, 21.403], [3.214, 1.557, 17.542], [3.548, 3.222, 19.721], [1.877, 6.627, 23.408], [7.451, 1.378, 21.602], [5.977, 1.376, 22.99], [7.123, 10.129, 23.42], [9.939, 4.611, 19.287], [9.982, 1.379, 21.406], [2.704, 7.772, 13.7], [9.927, 3.14, 23.357], [2.201, 1.378, 21.599], [6.74, 5.28, 19.13], [4.732, 8.369, 21.405], [7.454, 8.382, 21.609], [3.57, 9.38, 13.289], [3.328, 5.296, 14.915], [6.035, 3.397, 15.212], [4.724, 4.874, 21.397], [1.871, 3.132, 23.409], [5.932, 2.251, 13.052], [4.383, 1.43, 19.043], [8.594, 10.116, 19.806], [-0.206, 6.809, 16.149], [9.984, 8.394, 21.414], [1.276, 5.432, 19.264], [7.448, 4.884, 21.597], [3.315, 6.626, 21.88], [7.118, 3.129, 23.408], [8.566, 6.632, 21.893], [0.727, 4.881, 22.986], [2.93, 7.21, 15.811], [4.73, 1.371, 21.402], [1.237, 7.812, 18.818], [4.68, 6.62, 23.359], [4.511, 8.334, 19.142], [8.628, 3.146, 19.829], [9.922, 8.673, 19.28], [7.684, 6.611, 18.124], [4.676, 3.127, 23.356], [6.453, 1.102, 15.099], [0.342, 2.923, 18.616], [0.733, 8.382, 22.997], [0.728, 1.381, 22.991], [4.44, 5.245, 17.304], [3.317, 10.128, 21.885], [7.123, 6.625, 23.418], [8.561, 3.133, 21.883], [6.321, 8.078, 18.426], [9.933, 10.14, 23.378], [3.311, 3.128, 21.879], [1.169, 8.236, 15.763], [5.781, 10.891, 17.812], [3.637, 10.087, 19.667], [5.416, 5.413, 15.645], [4.908, 7.32, 15.14], [5.973, 4.876, 22.985], [9.586, 1.407, 19.174], [8.57, 10.132, 21.897], [2.202, 8.38, 21.602], [4.896, 4.756, 19.278], [0.381, 10.395, 18.814], [3.832, 6.563, 19.672], [6.348, 9.015, 16.168], [9.652, 6.06, 12.295], [1.671, 6.858, 11.719], [3.009, 10.072, 10.349], [9.127, 7.07, 14.459], [8.517, 1.492, 17.469], [9.15, 8.095, 17.402], [1.955, 10.12, 17.212], [0.743, 5.388, 14.911], [7.07, 6.209, 16.25], [3.124, 9.163, 11.368], [6.137, 2.242, 14.441], [3.728, 8.432, 17.232], [1.482, 6.52, 18.506], [9.616, 7.116, 13.253], [2.215, 3.689, 17.41], [2.184, 3.076, 14.652], [1.743, 6.195, 17.157]]}, "run_times": ["melt and quench of 2 cells with the learned potential PET-MAD, 64 runs (162 atoms): 2,868 to 6,389 s each on 4 vCPUs (AMD EPYC).", "r²SCAN relaxation, 128 runs (162 atoms): 114 to 1,656 s each on 16 vCPUs (AMD EPYC, Intel Xeon).", "HSE06 single point, 4 runs (162 atoms): 556 to 766 s each on 16 vCPUs (AMD EPYC, Intel Xeon)."]}